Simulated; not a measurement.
{"formula": "CaPt4Si12", "space_group": "Im-3", "property": "plasma frequency and Fermi velocity", "method": {"name": "r²SCAN", "program": "The DFT code and BoltzTraP2 26.3.1", "known_error": "In our tests on 28 metals, its plasma frequencies missed the measured ones by 13% in the median and were mostly too high, most of all in the magnets Fe and FeSn, at 1.7 and 2.6 times the measured."}, "notes": ["BoltzTraP2 interpolated the bands from 1937 irreducible k-points. The sums over the Fermi surface are at 300 K, without spin–orbit coupling. The plasma frequency is Drude's, unscreened. All electrons are taken to have one mean free path λ, which isn't calculated. Correlations that make electrons heavier are left out."], "values": {"plasma_frequency_eV": 3.99, "rms_fermi_velocity_1e5_m_per_s": 4.51, "resistivity_times_mean_free_path_1e-16_ohm_m2": 15.2}, "structure": {"cell": {"a": 8.366}, "sites": [["Ca", "2a", 0, 0, 0], ["Pt", "8c", 0.25, 0.25, 0.25], ["Si", "24g", 0, 0.1474, 0.3571]], "relaxed_in": "r²SCAN", "starting_structure": "a calculated one from the Alexandria database"}, "ground_state": {"method": "r²SCAN", "program": "dft", "energy_above_hull_meV_per_atom": 95, "magnetic_order": "none"}, "notes_on_the_results": {"notes": ["On their own k-mesh, these sums have 0.52 states per eV and atom at the Fermi level."]}, "run_times": {"this_property": ["r²SCAN single point with band energies, 12 runs (17 atoms, 6×6×6 k-mesh): from 8 s (bands at 23 k-points) to 35 s (bands at 968 k-points) on 16 vCPUs (AMD EPYC), summing to 3.8 min.", "BoltzTraP2, band interpolation and Boltzmann transport, 6 runs (17 atoms, 7 bands): from 4 s (23 irreducible k-points) to 36 s (1,937 irreducible k-points) on 4 vCPUs (AMD EPYC), summing to 64 s.", "Together these used 65 vCPU-minutes."]}}